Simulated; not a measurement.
{"formula": "Pt8Al2Ge", "space_group": "C2/m", "property": "relaxed structure and formation energy", "method": {"name": "r²SCAN", "program": "our DFT code", "known_error": "On alloys and other crystals with few anions or none in our tests, it missed measured formation enthalpies by 0.05 eV per atom and volumes by 1.5% on average. Its competing phases and elements may have used any of our builds. Put on one zero, their energies agreed within 0.13 meV per atom in nine of ten, but about one magnetic run in fifty ended in another state."}, "notes": ["A learned potential took the relaxation's first steps, and DFT finished it. No distortion of lower symmetry was looked for, except any that an order of spins or orbitals brings, so the crystal may be unstable against one.", "The values with spin–orbit coupling rest on a further run, with no atom moved. All the others leave it out. In our tests on six compounds, our DFT code and VASP differed by 0.01 eV per atom on average in the coupling's effect on the formation energy.", "The hull is built from a list of measured and predicted phases of these elements, in the same method. Most of those were relaxed by a learned potential and then loosely by DFT, which in a few left the potential's cell as it was.", "In our tests the cohesive energies of 22 transition metals missed by 0.4 eV per atom on average, and a compound carries its elements' errors in proportion.", "The states at the Fermi level are averaged over about 0.1 eV.", "A label such as Pt1 counts that element's sites, in the structure's order.", "The formation energy is relative to fcc Pt, fcc Al and diamond Ge.", "Our list of phases has no other structure of this formula, so none was compared."], "structure": {"cell": {"a": 16.217, "b": 3.954, "c": 5.488, "beta": 105.59}, "sites": [["Pt", "4i", 0.1054, 0, 0.4296], ["Pt", "4i", 0.1489, 0, 0.9675], ["Pt", "4i", 0.281, 0, 0.6928], ["Pt", "4i", 0.4735, 0, 0.2511], ["Al", "4i", 0.3161, 0, 0.2703], ["Ge", "2a", 0, 0, 0]], "relaxed_in": "r²SCAN", "before_relaxation": {"source": "a calculated one from the Alexandria database", "space_group": "C2/m", "cell": {"a": 16.248, "b": 4.006, "c": 5.534, "beta": 105.41}, "sites": [["Pt", "4i", 0.1044, 0, 0.4329], ["Pt", "4i", 0.1498, 0, 0.9696], ["Pt", "4i", 0.2818, 0, 0.6917], ["Pt", "4i", 0.473, 0, 0.2505], ["Al", "4i", 0.3154, 0, 0.2688], ["Ge", "2a", 0, 0, 0]]}}, "values": {"formation_energy_eV_per_atom": -0.576, "energy_above_hull_meV_per_atom": 77, "cohesive_energy_eV_per_atom": 5.71, "band_gap_eV": 0.0, "states_at_fermi_level_per_eV_per_atom": 0.38, "unenhanced_sommerfeld_coefficient_mJ_per_K2_per_mol_of_atoms": 0.89, "density_g_per_cm3": 16.53, "volume_Å3_per_atom": 15.41, "magnetic_order": "none", "formation_energy_with_spin_orbit_eV_per_atom": -0.535, "band_gap_with_spin_orbit_eV": 0.0, "states_at_fermi_level_with_spin_orbit_per_eV_per_atom": 0.37, "dimensions_of_bonding": 3, "is_polar": false, "nearest_neighbours_Å": {"Pt–Ge": 2.47, "Pt–Al": 2.52}, "neighbours": {"Pt1": "1 Ge at 2.51 Å, 2 Al at 2.67 Å and 9 Pt at 2.81 to 3.13 Å", "Pt2": "1 Ge at 2.47 Å, 3 Al (2 at 2.52 and 1 at 2.77 Å) and 7 Pt at 2.75 to 2.93 Å", "Pt3": "4 Al (1 at 2.53, 2 at 2.57 and 1 at 3.07 Å) and 8 Pt at 2.75 to 2.93 Å", "Pt4": "2 Ge at 2.51 Å, 1 Al at 2.58 Å and 8 Pt at 2.63 to 3.13 Å", "Al": "10 Pt at 2.52 to 3.07 Å", "Ge": "8 Pt (2 at 2.47 and 6 at 2.51 Å) [cube]"}, "shortest_distances_of_other_pairs_Å": {"Al–Al": 3.73, "Ge–Ge": 3.95}, "lowest_mixture_of_other_formulas": [{"formula": "Pt3Al", "space_group": "P4/mbm", "share_of_atoms": 0.727, "formation_energy_eV_per_atom": -0.736, "structure_is_from": "the Materials Project"}, {"formula": "Pt2Ge", "space_group": "I4/mmm", "share_of_atoms": 0.273, "formation_energy_eV_per_atom": -0.428, "structure_is_by_analogy": true}], "energy_above_that_mixture_meV_per_atom": 77}, "notes_on_the_results": {"notes": ["No lower state came from starting with parallel spins."]}, "run_times": {"relaxation_and_ground_state": ["The learned potential PET-MAD, first guess at the structure, which DFT may not use (11 atoms): 11 s on 4 vCPUs (Intel Xeon).", "Our DFT code, r²SCAN single point, 2 runs (11 atoms): 17 s (64 k-points, spin-polarised) and 22 s (225 k-points, light settings) on 4 vCPUs.", "Our DFT code, r²SCAN single point, 3 runs (11 atoms): from 6 s (225 k-points, spin-polarised, light settings) to 17 s (630 k-points) on 16 vCPUs, summing to 37 s.", "Our DFT code, r²SCAN relaxation (11 atoms, 240 k-points, 5 steps): 11 s on 16 vCPUs (AMD EPYC).", "Our DFT code, r²SCAN single point with band energies (11 atoms, 280 k-points, bands at 372 k-points): 11 s on 16 vCPUs (AMD EPYC).", "Our DFT code, r²SCAN single point with density of states (11 atoms, 120 k-points, 960-point k-mesh for the density of states): 12 s on 16 vCPUs (Intel Xeon).", "Our DFT code, r²SCAN+SOC single point with density of states (11 atoms, 120 k-points, 960-point k-mesh for the density of states): 61 s on 16 vCPUs (Intel Xeon).", "Together these used 39 vCPU-minutes."]}}